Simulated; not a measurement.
{"formula": "LiY4BiS8", "space_group": "R3m", "property": "refractive index and optical absorption", "method": {"name": "r²SCAN with spin–orbit coupling, by independent particles, with the shift that would give HSE06's gap without the coupling, and without excitons, local fields or phonons", "program": "dft", "known_error": "In our tests it missed 15 measured gaps of compounds of Tl, Pb or Bi by 0.4 eV on average, mostly too low, and eight refractive indices were 4% too high."}, "notes": ["Each transition is smeared by 0.1 eV, which limits how well an onset is placed.", "The onsets share the error of HSE06's gap. In our tests on 150 semiconductors to which it gave 1 to 4 eV, HSE06 missed the measured gap by 0.3 eV on average, and was up to about 1 eV too narrow in ionic ones."], "caution": "The crystal's structure or ground state is in some doubt; see the notes after the results.", "structure": {"cell": {"a": 7.974, "c": 19.75}, "sites": [["Li", "3a", 0, 0, 0], ["Y", "3a", 0, 0, 0.2555], ["Y", "9b", 0.1713, 0.8287, 0.4623], ["Bi", "3a", 0, 0, 0.6382], ["S", "3a", 0, 0, 0.3885], ["S", "3a", 0, 0, 0.8722], ["S", "9b", 0.1607, 0.8393, 0.7166], ["S", "9b", 0.1749, 0.8251, 0.2073]], "relaxed_in": "r²SCAN+rVV10", "starting_structure": "a calculated one from the Alexandria database"}, "values": {"refractive_index_at_long_wavelengths": 2.41, "electronic_permittivity": 5.81, "refractive_index_at_589_nm": 2.59, "refractive_index_at_589_nm_by_polarisation": {"across c": 2.57, "along c": 2.62}, "birefringence_at_long_wavelengths": 0.028, "birefringence_at_589_nm": 0.05, "abbe_number": null, "onset_of_direct_absorption_at_1_per_μm_eV": 2.74, "onset_above_band_gap_eV": 0.04, "onset_of_direct_absorption_at_10_per_μm_eV": 3.18, "direct_absorption_at_589_nm_per_μm": 0, "efficiency_of_an_ideal_solar_cell_0.5_μm_thick_by_direct_absorption_percent": 7.8}, "ground_state": {"method": "r²SCAN+rVV10", "program": "dft", "energy_above_hull_meV_per_atom": 69, "magnetic_order": "none"}, "notes_on_the_results": {"notes": ["Every transition is moved up by 0.43 eV, which without the coupling would make the least direct gap 3.00 eV, as in HSE06. The coupling narrows r²SCAN's least direct gap by 0.29 eV, to 2.29 eV, which the shift makes 2.71 eV. It narrows r²SCAN's band gap by 0.09 eV, and the same change turns the 2.79 eV in HSE06 into 2.70 eV.", "Some polarisation reaches 1 per μm at 2.71 eV, and at 2.89 eV all of them do, a spread of 0.18 eV. By axis, it is first reached at 2.89 eV across c and 2.71 eV along c.", "Up to 10 eV, the mean ε₂, smoothed by 0.1 eV, has peaks of 3.2 at 3.4 eV, 7.4 at 4.2 eV, 8.5 at 5.3 eV and 6.2 at 7.5 eV.", "The mean index rises by 0.1885 from 656 to 486 nm, for an Abbe number of 8.4, which doesn't count, since the crystal absorbs at or near those wavelengths.", "Sunlight (AM1.5G) offers 4.0 mA/cm² above the band gap of 2.70 eV, of which a film 500 nm thick on a mirror, with no reflection at its front, absorbs 3.6. With only the radiative loss of a perfect absorber with that gap, a film's efficiency would be 7.8%.", "Without the coupling, by the same functional and shift, absorption would reach 1 per μm at 3.09 eV, which is 0.30 eV above its band gap of 2.79 eV; the spread between polarisations would be 0.38 eV; the index at 589 nm would be 2.53; the Abbe number would be 11.9; a film's efficiency would be 3.3%.", "The remaining notes are on the crystal's structure and ground state.", "Spin–orbit coupling narrows the gap in r²SCAN+rVV10 little, if at all. In our tests on such compounds of Pb, Bi or Po, that gap was typically 20 to 30% narrower than HSE06's, which may itself be too wide."]}, "run_times": {"this_property": ["r²SCAN single point, 2 runs (14 atoms): 14 s (3×3×3 k-mesh) and 35 s (5×5×5 k-mesh) on 4 vCPUs (Intel Xeon).", "r²SCAN single point with band energies, 2 runs (14 atoms, 3×3×3 k-mesh): 17 s (bands at 6 k-points) and 36 s (bands at 40 k-points) on 4 vCPUs (Intel Xeon).", "HSE06 single point with band energies (14 atoms, 3×3×3 k-mesh, bands at 3 k-points): 35 s on 16 vCPUs (Intel Xeon).", "r²SCAN+SOC single point with band energies (14 atoms, 3×3×3 k-mesh, with a search for the band edges over many further k-points): 8 s on 16 vCPUs (Intel Xeon).", "r²SCAN+SOC single point with independent-particle optics (14 atoms, 50 k-points, 3,200-point k-mesh for the optics, 282 bands): 21 min on 16 vCPUs (Intel Xeon).", "r²SCAN single point with independent-particle optics (14 atoms, 50 k-points, 3,200-point k-mesh for the optics, 141 bands): 2.4 min on 16 vCPUs (Intel Xeon).", "r²SCAN single point with independent-particle optics (14 atoms, 4×4×4 k-mesh, 141 bands, k·p interpolation between the k-points): 1.7 min on 4 vCPUs (Intel Xeon).", "Together these used 6.7 vCPU-hours."]}}